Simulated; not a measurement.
{"formula": "Rb3Cu2Br7", "space_group": "Ccce", "property": "magnetic ground state among collinear orders", "method": {"name": "r²SCAN+U+rVV10 (U = 3 eV on Cu)", "program": "dft", "known_error": "It can choose the wrong order, or give one to a crystal that really has none, and on three antiferromagnets of divalent Cu in our tests, r²SCAN with a U made the strongest coupling 1.3 to 1.9 times the measured one. Its competing phases and elements may have used any of our builds. Put on one zero, their energies agreed within 0.13 meV per atom in nine of ten, but about one magnetic run in fifty ended in another state."}, "notes": ["The moments are spins alone, and a site's is that within a sphere whose radius is about 0.4 of its atom's shortest bond.", "A label such as Br2 counts that element's sites, in the structure's order.", "In our tests on five chlorides and bromides, the gap in r²SCAN with a U was up to 1.5 eV too narrow."], "caution": "Some of these results are doubtful; see the notes after them.", "values": {"magnetic_order": "antiferromagnetic", "kind_of_order_is_decided_in_this_method": true, "net_moment_μB_per_formula_unit": 0.0, "site_moments_μB": {"Cu": [0.38, -0.38], "Br2": [0.08, -0.08], "Br3": [0.06, -0.06]}, "list_of_orders": [{"order": "the ground state's order (spins opposed in all of the Cu–Cu pairs at 5.05 Å, none at 5.26 Å, none at 7.44 Å and all at 8.87 Å)", "energy_meV_per_magnetic_atom": -49}, {"order": "spins opposed in all of the Cu–Cu pairs at 5.05 Å, none at 5.26 Å, none at 7.44 Å and none at 8.87 Å", "energy_meV_per_magnetic_atom": -49}, {"order": "spins opposed in all of the Cu–Cu pairs at 5.05 Å, half at 5.26 Å, half at 7.44 Å and half at 8.87 Å", "energy_meV_per_magnetic_atom": -43}, {"order": "spins opposed in all of the Cu–Cu pairs at 5.05 Å, half at 5.26 Å, all at 7.44 Å and half at 8.87 Å", "energy_meV_per_magnetic_atom": -42}, {"order": "spins opposed in all of the Cu–Cu pairs at 5.05 Å, all at 5.26 Å, none at 7.44 Å and all at 8.87 Å", "energy_meV_per_magnetic_atom": -35}, {"order": "no moments", "energy_meV_per_magnetic_atom": 0}]}, "structure": {"origin_choice": 2, "cell": {"a": 7.471, "b": 26.244, "c": 7.471}, "sites": [["Rb", "4a", 0, 0.25, 0.25], ["Rb", "8f", 0, 0.0713, 0.25], ["Cu", "8f", 0, 0.6528, 0.25], ["Br", "4b", 0, 0.25, 0.75], ["Br", "8f", 0, 0.558, 0.25], ["Br", "16i", 0.2256, 0.1573, 0.5244]], "relaxed_in": "r²SCAN+U+rVV10 (U = 3 eV on Cu)", "starting_structure": "a guess, made by putting other elements into another crystal's structure, and relaxing or resizing it with learned potentials"}, "ground_state": {"method": "r²SCAN+U+rVV10", "program": "dft", "energy_above_hull_meV_per_atom": 0}, "notes_on_the_results": {"notes": ["By their coarse meshes of k-points, the list's energies can be several meV off.", "Spins are opposed in all of the Cu–Cu pairs at 5.10 Å and in none at 5.28 Å. The spins form alternating (010) layers, 5.1 to 8.0 Å apart. The pairs that Br bridges at over 140° are Cu–Br–Cu at 5.10 Å (180°), all opposed; and Cu–Br–Cu at 5.28 Å (175°), all parallel.", "This is the lowest state found from 16 collinear starts. The list's distances and energies, per Cu, are from rougher runs with fewer k-points, on the structure relaxed from parallel spins. With the two compared states relaxed and with the full k-points, this state lies 53 meV per Cu below the state without moments. The list leaves out further states, from −35 up. In the list, the state at 0 is a metal.", "The electrons with a U may settle in several states, and this is the lowest that a search found in this cell. A run that starts from free atoms' orbitals, with high parallel spins, ends instead in a metal. That lies 11 meV per atom above the lowest state that a search of the orbitals finds, with both on a starting guess that a learned potential had relaxed and DFT hadn't."]}}